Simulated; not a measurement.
{"formula": "K2Pb2S3", "space_group": "I2_13", "property": "band gap", "method": {"name": "HSE06, without phonons or spin–orbit coupling, but for the values that name the coupling", "program": "dft", "known_error": "In our tests on 56 compounds of Tl, Pb or Bi, HSE06 without spin–orbit coupling missed the measured gap by 0.5 eV on average, and was usually too wide."}, "notes": ["HSE06's band edges were sought on its k-mesh, at points where the ground state's bands lie at or near their edges, and where its own levels pointed to a narrower gap. So a place that symmetry doesn't fix is usually taken from those bands, and is only rough.", "The change that spin–orbit coupling makes to the gap is from HSE06 made self-consistent with it.", "In our tests on 16 gaps under 4 eV, HSE06 with the coupling was 0.2 eV narrower than measured on average, and it can be 1 eV narrower in an ionic crystal.", "Coordinates of k are in the reciprocal axes of the conventional cell."], "values": {"band_gap_eV": 2.23, "gap_type": "indirect", "valence_top_at": "H", "conduction_bottom_at": "near k = (0.45, 0, 0)", "least_direct_gap_eV": 2.27, "least_direct_gap_at": "near k = (0.5, 0, 0)", "band_gap_with_spin_orbit_eV": 1.49, "least_direct_gap_with_spin_orbit_eV": 1.56}, "structure": {"cell": {"a": 9.415}, "sites": [["K", "8a", 0.0538, 0.0538, 0.0538], ["Pb", "8a", 0.2789, 0.2789, 0.2789], ["S", "12b", 0.3398, 0, 0.25]], "relaxed_in": "r²SCAN+rVV10", "starting_structure": "a calculated one, made by putting other elements into a structure from the Materials Project or the Crystallography Open Database and relaxing it with the learned potential PET-OMat"}, "ground_state": {"method": "r²SCAN+rVV10", "program": "dft", "energy_above_hull_meV_per_atom": 44, "band_gap_eV": 1.88, "band_gap_with_spin_orbit_eV": 1.2, "magnetic_order": "none"}, "notes_on_the_results": {"notes": ["The remaining notes are on the crystal's structure and ground state.", "The crystal lies 44 meV per atom above another structure of this formula, one from our own calculations in space group Fdd2."]}, "run_times": {"this_property": ["HSE06 single point with band energies, 2 runs (14 atoms): 24 s (2×2×2 k-mesh, bands at 4 k-points) and 44 s (3×3×3 k-mesh, bands at 6 k-points) on 16 vCPUs (AMD EPYC).", "HSE06+SOC single point with band energies (14 atoms, 2×2×2 k-mesh, bands at 4 k-points): 3.4 min on 16 vCPUs (AMD EPYC).", "Together these used 72 vCPU-minutes."]}}